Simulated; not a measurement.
{"series": "Wet etching of Ge(OGeH₃)(GeH₃)₂–GeH₃, with 3 further water molecules", "what_changes": "the etchant", "about": "These values are gathered from the members' own records, and the series may have further members that aren't given here. A pair of members is compared in the methods that have both. The methods disagree on it if two put it in opposite orders, each by more than any stated margin, and it's otherwise too close to tell if one is within that margin. Signs are counted likewise. A percentage is null where the mean size is within the margin. Agreement between methods doesn't show that they're right.", "quantities": [{"quantity": "the free-energy barrier at 25 °C, in kJ/mol, as the largest rise from the separate reactants, their complex or an intermediate", "methods_and_checks": ["Each cluster is a free molecule, whose name gives the bond that breaks after a dash, or as atoms 1 and 2 of its SMILES, and one step's rate isn't a film's etch rate. The functionals' values are def2-TZVPD single points by PySCF 2.15.1, in SMD water unless another continuum is named, on B3LYP-D4's structures, which a learned potential proposed, and with B3LYP-D4's vibrations. Any CCSD(T) is Psi4 1.11's DLPNO, with MP2's correction to the basis limit and ωB97M-V's solvation. The separate reactants are the cluster alone, and the etchant with its waters, each at 1 mol/L but for water, which is pure. Every method's barrier is along the path whose top is the lowest found by ωB97M-V, though it may start from a minimum beside that path, and every method's highest free energy is on that same path, which needn't be the lowest by the other methods. These calculations missed their check against measurements. ωB97M-V's barriers are 13 kJ/mol (17%) off on average for molecules in water, and order 49 of 53 clearly different pairs rightly, but its differences are about as far off as the measured ones are large. Against films' etch rates it's 27 kJ/mol (30%) off for Si, Ge and their compounds, and 44 (54%) too low for metals' oxides. It orders only 24 of 35 clear pairs of films rightly, and wrongly makes nitride faster than silica in dilute HF, and Ge slower than Si in H₂O₂.", {"for": ["OH⁻"], "about": "Water's own path also runs in such a bath, so a barrier above water's doesn't mean that this etchant slows the step."}, {"for": ["H₂O₂, as an oxidant", "HO₂⁻, as an oxidant", "peracetic acid, as an oxidant"], "about": "In our oxidations by peroxides, ωB97M-V is on average 14 kJ/mol (about 12% of the barrier) above CCSD(T) at 100 highest saddles whose O–O is over 1.7 Å, by up to 49, but on average level with it at 292 shorter ones. So a barrier with a long O–O is probably too high, and its choice between two mechanisms with unlike O–O lengths is unreliable."}, {"for": ["H₂O₂, as an oxidant", "HO₂⁻, as an oxidant", "peracetic acid, as an oxidant"], "about": "The products' complex is the lowest oxidised form that was found, which may lie further steps beyond the last saddle."}], "members": [{"member": "water", "note": "Associative.", "ωB97M-V": 142.4, "PBE0-D3(BJ)": 139.0, "r²SCAN-D4": 133.3, "LC-ωPBE-D3(BJ)": 155.8, "ωB97M-V in C-PCM": 152.8}, {"member": "OH⁻", "note": "Direct. Its record lists a doubt.", "ωB97M-V": 82.7, "PBE0-D3(BJ)": 86.4, "r²SCAN-D4": 78.2, "LC-ωPBE-D3(BJ)": 94.5, "ωB97M-V in C-PCM": 76.1}, {"member": "HF", "note": "Direct.", "ωB97M-V": 139.9, "PBE0-D3(BJ)": 142.5, "r²SCAN-D4": 135.5, "LC-ωPBE-D3(BJ)": 155.7, "ωB97M-V in C-PCM": 159.5}, {"member": "F⁻", "note": "Direct.", "ωB97M-V": 133.7, "PBE0-D3(BJ)": 143.4, "r²SCAN-D4": 121.5, "LC-ωPBE-D3(BJ)": 152.3, "ωB97M-V in C-PCM": 123.8}, {"member": "HF₂⁻", "note": "Direct.", "ωB97M-V": 132.5, "PBE0-D3(BJ)": 134.7, "r²SCAN-D4": 125.6, "LC-ωPBE-D3(BJ)": 150.8, "ωB97M-V in C-PCM": 142.5}, {"member": "H₂O₂, as an oxidant", "note": "Oxidation in one step. Its record lists a doubt.", "ωB97M-V": 148.4, "PBE0-D3(BJ)": 141.1, "LC-ωPBE-D3(BJ)": 172.0, "ωB97M-V in C-PCM": 152.4}, {"member": "HO₂⁻, as an oxidant", "note": "Oxidation in several steps.", "ωB97M-V": 93.4, "PBE0-D3(BJ)": 80.8, "r²SCAN-D4": 45.1, "LC-ωPBE-D3(BJ)": 121.5, "ωB97M-V in C-PCM": 83.8}, {"member": "peracetic acid, as an oxidant", "note": "Oxidation in several steps.", "ωB97M-V": 103.5, "PBE0-D3(BJ)": 93.1, "r²SCAN-D4": 83.7, "LC-ωPBE-D3(BJ)": 128.7, "ωB97M-V in C-PCM": 117.6}]}, {"quantity": "the path's highest free energy above the separate reactants at 25 °C, in kJ/mol", "methods_and_checks": ["Each cluster is a free molecule, whose name gives the bond that breaks after a dash, or as atoms 1 and 2 of its SMILES, and one step's rate isn't a film's etch rate. The functionals' values are def2-TZVPD single points by PySCF 2.15.1, in SMD water unless another continuum is named, on B3LYP-D4's structures, which a learned potential proposed, and with B3LYP-D4's vibrations. Any CCSD(T) is Psi4 1.11's DLPNO, with MP2's correction to the basis limit and ωB97M-V's solvation. The separate reactants are the cluster alone, and the etchant with its waters, each at 1 mol/L but for water, which is pure. Every method's barrier is along the path whose top is the lowest found by ωB97M-V, though it may start from a minimum beside that path, and every method's highest free energy is on that same path, which needn't be the lowest by the other methods. These calculations missed their check against measurements. ωB97M-V's barriers are 13 kJ/mol (17%) off on average for molecules in water, and order 49 of 53 clearly different pairs rightly, but its differences are about as far off as the measured ones are large. Against films' etch rates it's 27 kJ/mol (30%) off for Si, Ge and their compounds, and 44 (54%) too low for metals' oxides. It orders only 24 of 35 clear pairs of films rightly, and wrongly makes nitride faster than silica in dilute HF, and Ge slower than Si in H₂O₂.", {"for": ["OH⁻"], "about": "Water's own path also runs in such a bath, so a barrier above water's doesn't mean that this etchant slows the step."}, {"for": ["H₂O₂, as an oxidant", "HO₂⁻, as an oxidant", "peracetic acid, as an oxidant"], "about": "In our oxidations by peroxides, ωB97M-V is on average 14 kJ/mol (about 12% of the barrier) above CCSD(T) at 100 highest saddles whose O–O is over 1.7 Å, by up to 49, but on average level with it at 292 shorter ones. So a barrier with a long O–O is probably too high, and its choice between two mechanisms with unlike O–O lengths is unreliable."}, {"for": ["H₂O₂, as an oxidant", "HO₂⁻, as an oxidant", "peracetic acid, as an oxidant"], "about": "The products' complex is the lowest oxidised form that was found, which may lie further steps beyond the last saddle."}], "members": [{"member": "water", "ωB97M-V": 142.4, "PBE0-D3(BJ)": 139.0, "r²SCAN-D4": 133.3, "LC-ωPBE-D3(BJ)": 155.8, "ωB97M-V in C-PCM": 152.8}, {"member": "OH⁻", "ωB97M-V": 82.7, "PBE0-D3(BJ)": 86.4, "r²SCAN-D4": 78.2, "LC-ωPBE-D3(BJ)": 94.5, "ωB97M-V in C-PCM": 76.1}, {"member": "HF", "ωB97M-V": 139.9, "PBE0-D3(BJ)": 142.5, "r²SCAN-D4": 135.5, "LC-ωPBE-D3(BJ)": 155.7, "ωB97M-V in C-PCM": 159.5}, {"member": "F⁻", "ωB97M-V": 133.7, "PBE0-D3(BJ)": 143.4, "r²SCAN-D4": 121.5, "LC-ωPBE-D3(BJ)": 152.3, "ωB97M-V in C-PCM": 123.8}, {"member": "HF₂⁻", "ωB97M-V": 132.5, "PBE0-D3(BJ)": 134.7, "r²SCAN-D4": 125.6, "LC-ωPBE-D3(BJ)": 150.8, "ωB97M-V in C-PCM": 142.5}, {"member": "H₂O₂, as an oxidant", "ωB97M-V": 148.4, "PBE0-D3(BJ)": 141.1, "LC-ωPBE-D3(BJ)": 172.0, "ωB97M-V in C-PCM": 152.4}, {"member": "HO₂⁻, as an oxidant", "ωB97M-V": 93.4, "PBE0-D3(BJ)": 80.8, "r²SCAN-D4": 45.1, "LC-ωPBE-D3(BJ)": 121.5, "ωB97M-V in C-PCM": 83.8}, {"member": "peracetic acid, as an oxidant", "ωB97M-V": 103.5, "PBE0-D3(BJ)": 93.1, "r²SCAN-D4": 83.7, "LC-ωPBE-D3(BJ)": 128.7, "ωB97M-V in C-PCM": 117.6}]}, {"quantity": "the free energy of the whole reaction with the neutral reagent, between separate molecules with no explicit water at 25 °C, in kJ/mol", "methods_and_checks": ["Each cluster is a free molecule, whose name gives the bond that breaks after a dash, or as atoms 1 and 2 of its SMILES, and one step's rate isn't a film's etch rate. The functionals' values are def2-TZVPD single points by PySCF 2.15.1, in SMD water unless another continuum is named, on B3LYP-D4's structures, which a learned potential proposed, and with B3LYP-D4's vibrations. Any CCSD(T) is Psi4 1.11's DLPNO, with MP2's correction to the basis limit and ωB97M-V's solvation. The separate reactants are the cluster alone, and the etchant with its waters, each at 1 mol/L but for water, which is pure.", "Against eight measured equilibria, ωB97M-V's net reactions are 28 kJ/mol (109%) too favourable for the four in which HF replaces a borate's OH, and 6 (47%) off on average for the rest.", {"for": ["HF"], "about": "Against the NBS tables (Wagman et al., J. Phys. Chem. Ref. Data 11, Suppl. 2, 1982), ωB97M-V in SMD hydrates a lone HF 14 kJ/mol (43%) too weakly, and a water 4 kJ/mol (16%) too strongly, which by itself makes the side with HF too high."}], "members": [{"member": "water", "ωB97M-V": -12.9, "PBE0-D3(BJ)": 0.8, "r²SCAN-D4": -11.6, "LC-ωPBE-D3(BJ)": -6.8, "ωB97M-V in C-PCM": -12.8}, {"member": "HF", "ωB97M-V": -48.7, "PBE0-D3(BJ)": -32.4, "r²SCAN-D4": -48.0, "LC-ωPBE-D3(BJ)": -41.0, "ωB97M-V in C-PCM": -44.9}, {"member": "H₂O₂, as an oxidant", "ωB97M-V": -365.9, "PBE0-D3(BJ)": -347.7, "r²SCAN-D4": -359.0, "LC-ωPBE-D3(BJ)": -363.3, "ωB97M-V in C-PCM": -361.8}, {"member": "peracetic acid, as an oxidant", "ωB97M-V": -369.2, "PBE0-D3(BJ)": -348.7, "r²SCAN-D4": -352.9, "LC-ωPBE-D3(BJ)": -367.7, "ωB97M-V in C-PCM": -363.2}], "agreement": {"margin": 4.0, "all methods": {"on_each_member's_sign": {"agree": 3, "disagree": 0, "too_close_to_tell": 1}, "on_each_pair's_order": {"agree": 5, "disagree": 1}}, "PBE0-D3(BJ) against ωB97M-V": {"on_each_member's_sign": {"agree": 3, "disagree": 0, "too_close_to_tell": 1}, "on_each_pair's_order": {"agree": 5, "disagree": 0, "too_close_to_tell": 1}, "mean_difference": 17.2, "mean_absolute_difference_as_percent_of_the_mean_size": 8.6, "mean_absolute_difference_in_changes_between_members_as_percent_of_their_mean_size": 1.6}, "r²SCAN-D4 against ωB97M-V": {"on_each_member's_sign": {"agree": 4, "disagree": 0}, "on_each_pair's_order": {"agree": 5, "disagree": 0, "too_close_to_tell": 1}, "mean_difference": 6.3, "mean_absolute_difference_as_percent_of_the_mean_size": 3.2, "mean_absolute_difference_in_changes_between_members_as_percent_of_their_mean_size": 3.8}, "LC-ωPBE-D3(BJ) against ωB97M-V": {"on_each_member's_sign": {"agree": 4, "disagree": 0}, "on_each_pair's_order": {"agree": 5, "disagree": 0, "too_close_to_tell": 1}, "mean_difference": 4.47, "mean_absolute_difference_as_percent_of_the_mean_size": 2.2, "mean_absolute_difference_in_changes_between_members_as_percent_of_their_mean_size": 1.6}, "ωB97M-V in C-PCM against ωB97M-V": {"on_each_member's_sign": {"agree": 4, "disagree": 0}, "on_each_pair's_order": {"agree": 5, "disagree": 0, "too_close_to_tell": 1}, "mean_difference": 3.5, "mean_absolute_difference_as_percent_of_the_mean_size": 1.8, "mean_absolute_difference_in_changes_between_members_as_percent_of_their_mean_size": 1.3}}}]}